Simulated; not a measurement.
{"step": "cyclo[CH(SiH)CHCHCHCH]* → cyclo[CH(Si)CHCHCHCH]* + H*", "face": "NiSi₂(111)", "about": "Part of a network of reactions for the thermal atomic layer deposition of NiSi2 on itself. The slab was cut from the crystal at rev-vdW-DF2's lattice (a = 5.437 Å), and is 10.9 Å thick, with its lowest 50% of atoms held and Si outermost. In rev-vdW-DF2 it had the lowest surface energy of 18 endings of 9 low-index faces that aren't polar, each in its smallest cell, at chemical potentials midway between those of the film's equilibria with its two neighbouring solids. In rev-vdW-DF2's tests of this slab with Cl, CO and an adatom, a finer k-mesh than the energies' moved an energy of adsorption by up to 0.02 eV (2.5%), a wider cell (where the site was the same) by 0.009 eV (1.1%), and more held layers by 0.01 eV (1.2%), where the percentages are of those energies' mean size.", "method": "Plane-wave PAW DFT in our DFT code. rev-vdW-DF2 made the structures and vibrations, from starts that learned potentials proposed, and r²SCAN+rVV10, optB88-vdW and RPBE are single points on those structures. optB88-vdW is close kin to rev-vdW-DF2, so their agreement shows little, and RPBE has no dispersion, so it binds large fragments too weakly. A star marks what is adsorbed. Each fragment is alone in its cell on a clean face, where a film that grows is crowded and rough. Energies are electronic, with no zero-point energy unless they say so. The slab is Ni36Si72, with its lowest 54 atoms held, in a cell of 1.15 nm² by 27.5 Å, with a dipole correction. Its k-mesh is 2×2 shifted for structures and 3×3 shifted for energies, which are extrapolated from a Gaussian smearing of 0.2 eV. Each energy had a search for lower electronic states. rev-vdW-DF2's also tested for a magnet, and the other methods have spin only where it found one. Wavenumbers are with the slab held still, so by the reduced mass the stretch of a bond to one of its atoms is too low, by up to about half where that atom is much the lighter. Reactants and products are each at their lowest found, and apart, from runs that aren't among those timed here. Atoms count as bonded within 1.22 times the sum of their covalent radii plus 0.1 Å, and hollows of different stacking aren't told apart.", "search": "The learned potential PET-MAD began 18 scans and 40 guesses with the bonds half made, and refined the lowest, which it also tried at 24 other places. Another learned potential climbed from 32 copies of the lowest tops. DFT tried 3 of the lowest paths, and a lower one may exist. Moves between sites and conformers are taken to be faster than the step. One calculator jumped between all these structures, which is the likely cause of any warning on its trajectory's energy.", "known_errors": ["Against 15 barriers of small molecules on Ru, Rh, Ir and NiAl, derived from measurements (three are those of functionals that match molecular beams, one of them RPBE), the mean absolute error was 0.41 eV (46% of the mean size) in rev-vdW-DF2, 0.50 (55%) in r²SCAN+rVV10, 0.35 (39%) in optB88-vdW and 0.16 (18%) in RPBE. On average rev-vdW-DF2 put the 7 from the gas 0.56 eV (77%) too low, the 5 splittings on the surface 0.29 eV (31%) too low and the 3 recombinations 0.28 eV (22%) too high. In rev-vdW-DF2, 29 differences between them of over 0.2 eV (0.87 on average) were 58% off, and 86% had the right sign. So rev-vdW-DF2 missed our pass mark (0.2 eV and 25%, with differences under 50% off and 85% right in sign). RPBE met it. Trends between faces are barely tested. No measured case had a halogen, a precursor or a large ligand, or was on Mo or a silicide.", "A random 162 steps were searched again on PET-MAD alone, about three times as hard and from another seed. In rev-vdW-DF2 its top was over 0.1 eV lower (about 14% of a typical barrier) in 24, and that much higher in 11. Only 10 of the lower ones were converged saddles that lead to the products, and those were at most 0.5 eV lower.", "As a test of the program alone, VASP made r²SCAN+rVV10 single points on the same structures for 1099 steps of smaller fragments without spin. Its barriers differed from our DFT code's by a mean 0.004 eV (0.6% of their mean size), and by at most 0.03."], "outcome": "The top is a saddle that was converged on DFT's forces, with a negative curvature along its mode. DFT relaxations from its two sides gave the structures before and after it. Those could stop at 0.05 eV/Å, so either may be a shelf and no true minimum.", "top_above_the_reactants_eV": {"rev-vdW-DF2": 0.73, "r²SCAN+rVV10": 0.85, "optB88-vdW": 0.74, "RPBE": 0.72, "range": "0.13 eV, 17% of their mean size (0.12 eV without RPBE)"}, "reaction_energy_eV": {"rev-vdW-DF2": 0.13, "r²SCAN+rVV10": 0.09, "optB88-vdW": 0.11, "RPBE": 0.11, "range": "0.04 eV, 36% of their mean size (0.04 eV without RPBE)", "signs": "agree"}, "rates": {"about": "By transition-state theory, at kT/h over the highest in free energy of the top and the two sides, with no tunnelling, diffusion or count of equivalent paths. Where two fragments meet, a constant is per site, and is to be multiplied by both coverages. The adsorbate's atoms vibrate harmonically on a rigid slab, with imaginary modes and those under 50 cm⁻¹ raised to that, which understates the entropy of what is loosely bound.", "°C": [200, 300, 400], "forward": {"rev-vdW-DF2_zero_point_change_to_the_top_eV": -0.1, "rev-vdW-DF2_prefactor_over_the_top_at_300_°C_per_s": "6.3e+12", "log10_rate_constant_per_s": {"rev-vdW-DF2": [6.1, 7.3, 8.2], "r²SCAN+rVV10": [4.8, 6.3, 7.3], "optB88-vdW": [5.9, 7.2, 8.1], "RPBE": [6.1, 7.4, 8.2], "range": [1.3, 1.1, 0.9], "range_without_RPBE": [1.3, 1.0, 0.9]}}, "backward": {"rev-vdW-DF2_zero_point_change_to_the_top_eV": -0.09, "rev-vdW-DF2_prefactor_over_the_top_at_300_°C_per_s": "7.5e+12", "log10_rate_constant_per_s": {"rev-vdW-DF2": [7.4, 8.4, 9.1], "r²SCAN+rVV10": [5.8, 7.0, 7.9], "optB88-vdW": [7.0, 8.1, 8.8], "RPBE": [7.3, 8.3, 9.0], "range": [1.6, 1.4, 1.2], "range_without_RPBE": [1.6, 1.4, 1.2]}}}, "in_rev-vdW-DF2": {"apart": {"cyclo[CH(SiH)CHCHCHCH]*": "Si to 1 Ni and 2 Si; C to 1 Si (×2)", "H*": "H to 1 Si", "cyclo[CH(Si)CHCHCHCH]*": "Si to 1 Ni and 2 Si; C to 1 Si (×2)"}, "along_the_path": {"before": {"eV_against_the_top_on_the_structures_mesh": -0.79, "parting_Si1–H2_Å": 1.5, "bonded": "Si to 1 Ni and 2 Si; C to 1 Si (×2)"}, "top": {"eV_against_the_top_on_the_structures_mesh": 0.0, "parting_Si1–H2_Å": 2.0, "bonded": "Si to 1 Ni and 2 Si; H to 1 Si; C to 1 Si (×2)"}, "after": {"eV_against_the_top_on_the_structures_mesh": -0.66, "parting_Si1–H2_Å": 3.83, "bonded": "Si to 1 Ni and 2 Si; H to 1 Si; C to 1 Si (×2)"}}, "at_the_top": {"bonds_to_the_slab_Å": {"Si1–Si(s)": [2.35, 2.41], "Si1–Ni(s)": [2.39], "H2–Si(s)": [1.78], "C5–Si(s)": [1.96], "C7–Si(s)": [2.03]}, "own_bonds_Å": {"Si1–C3": 1.98, "C3–C5": 1.56, "C5–C7": 1.59, "C7–C9": 1.49, "C3–C11": 1.5, "C9–C11": 1.35}, "bader_charge_e": -1.08, "bader_charges_e": {"Si1": 0.81, "C3": -0.55, "C5": -0.57, "C7": -0.49, "C9": -0.04, "C11": -0.05}, "work_function_eV": {"clean": 4.74, "with_it": 4.32}, "d_band_centre_of_the_bonded_atoms_when_clean_eV": -2.67, "largest_move_of_a_slab_atom_Å": 0.35, "wavenumbers_cm-1": "867i 107 135 185 211 265 289 306 347 455 596 632 704 713 730 747 829 892 913 918 979 1000 1034 1057 1078 1099 1138 1204 1215 1318 1568 2899 2922 2946 3072 3094", "structure_Å": "Si1 0.00 0.00 1.39; H2 -1.76 0.94 1.42; C3 1.55 -0.30 2.58; H4 1.26 -1.08 3.31; C5 2.88 -0.69 1.85; H6 3.38 -1.48 2.43; C7 3.80 0.60 1.92; H8 4.80 0.32 2.31; C9 3.07 1.50 2.85; H10 3.47 2.47 3.16; C11 1.87 1.02 3.22; H12 1.16 1.54 3.86; Ni(s) 0.70 -0.47 -0.84; Si(s) -1.24 -1.63 0.12; Si(s) 0.65 1.81 0.04; Si(s) -2.94 1.57 0.24; Si(s) 2.65 -1.47 0.06; Si(s) 4.38 1.50 0.19"}}, "run_times": ["a search for a fragment's poses with the learned potential PET-MAD (120 atoms): 1,470 s on 16 vCPUs (AMD EPYC).", "a search for a step's saddles with the learned potential PET-MAD (120 atoms): 2,314 s on 16 vCPUs (AMD EPYC).", "rev-vdW-DF2 search for a saddle and its ends in our DFT code, with the learned potential PET-MAD choosing the steps, 2 runs (120 atoms): 602 to 933 s each on 16 vCPUs (AMD EPYC).", "rev-vdW-DF2 relaxation of a slab in our DFT code (108 atoms): 33 s on 16 vCPUs (AMD EPYC).", "rev-vdW-DF2 single point on a slab in our DFT code, with a search for lower electronic states, 3 runs (108 to 120 atoms): 26 to 305 s each on 16 vCPUs (AMD EPYC).", "r²SCAN+rVV10 single point on a slab in our DFT code, with a search for lower electronic states, 2 runs (108 to 120 atoms): 128 to 250 s each on 16 vCPUs (AMD EPYC).", "optB88-vdW single point on a slab in our DFT code, with a search for lower electronic states, 2 runs (108 to 120 atoms): 47 to 63 s each on 16 vCPUs (AMD EPYC).", "RPBE single point on a slab in our DFT code, with a search for lower electronic states, 2 runs (108 to 120 atoms): 45 to 48 s each on 16 vCPUs (AMD EPYC).", "searches for saddles and their ends with a learned potential, and not DFT (120 atoms): 29 s on one shared H100.", "rev-vdW-DF2 force constants of an adsorbate by finite differences in our DFT code, 2 runs (120 atoms): 540 to 961 s each on 16 vCPUs (AMD EPYC)."]}